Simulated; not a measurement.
{"series": "The ions of HfCp₄₋ₙ(OMe)ₙ, in the gas", "what_changes": "the number of Cp ligands that OMe replaces, n", "about": "These values are gathered from the members' own records, and the series may have further members that aren't given here. A pair of members is compared in the methods that have both. The methods disagree on it if two put it in opposite orders, each by more than any stated margin, and it's otherwise too close to tell if one is within that margin. Signs are counted likewise. A percentage is null where the mean size is within the margin. Agreement between methods doesn't show that they're right.", "quantities": [{"quantity": "the vertical ionisation energy, in eV", "methods_and_checks": ["Single points in PySCF, in a triple-zeta basis with diffuse functions (quadruple zeta for CCSD(T)), on ωB97X-D3(BJ) structures, with a shared spin–orbit shift and, unless the value is vertical, zero-point energy. A member may never have been made. The check that follows covers only the members that are marked as within it. On 24 measured vertical ionisation energies of transition metals' compounds (d⁰ and d¹⁰ halides and oxides, metallocenes and two carbonyls), ωB97M-V is off by a mean of 0.22 eV (2.3%), which passes the limit of 5% that was set beforehand, as do its trends."], "members": [{"member": "HfCp2(OMe)2", "ωB97M-V": 8.2, "PBE0-D3(BJ)": 7.83, "r²SCAN-D4": 7.6, "B2GP-PLYP-D3(BJ)": 8.01}, {"member": "HfCp(OMe)3", "ωB97M-V": 8.84, "PBE0-D3(BJ)": 8.47, "r²SCAN-D4": 8.13, "B2GP-PLYP-D3(BJ)": 8.83}, {"member": "Hf(OMe)4", "ωB97M-V": 9.69, "PBE0-D3(BJ)": 9.04, "r²SCAN-D4": 8.54, "B2GP-PLYP-D3(BJ)": 9.45}], "agreement": {"margin": 0.05, "all methods": {"on_each_member's_sign": {"agree": 3, "disagree": 0}, "on_each_pair's_order": {"agree": 3, "disagree": 0}}, "PBE0-D3(BJ) against ωB97M-V": {"on_each_member's_sign": {"agree": 3, "disagree": 0}, "on_each_pair's_order": {"agree": 3, "disagree": 0}, "mean_difference": -0.463, "mean_absolute_difference_as_percent_of_the_mean_size": 5.2, "mean_absolute_difference_in_changes_between_members_as_percent_of_their_mean_size": 18.8}, "r²SCAN-D4 against ωB97M-V": {"on_each_member's_sign": {"agree": 3, "disagree": 0}, "on_each_pair's_order": {"agree": 3, "disagree": 0}, "mean_difference": -0.82, "mean_absolute_difference_as_percent_of_the_mean_size": 9.2, "mean_absolute_difference_in_changes_between_members_as_percent_of_their_mean_size": 36.9}, "B2GP-PLYP-D3(BJ) against ωB97M-V": {"on_each_member's_sign": {"agree": 3, "disagree": 0}, "on_each_pair's_order": {"agree": 3, "disagree": 0}, "mean_difference": -0.147, "mean_absolute_difference_as_percent_of_the_mean_size": 1.6, "mean_absolute_difference_in_changes_between_members_as_percent_of_their_mean_size": 15.4}}}, {"quantity": "the adiabatic ionisation energy, in eV", "methods_and_checks": ["Single points in PySCF, in a triple-zeta basis with diffuse functions (quadruple zeta for CCSD(T)), on ωB97X-D3(BJ) structures, with a shared spin–orbit shift and, unless the value is vertical, zero-point energy. A member may never have been made. Each ion has the lowest form that any start reached. Other isomers weren't searched for, and may lie lower. The check that follows covers only the members that are marked as within it. On 23 measured adiabatic ionisation energies of transition metals' compounds (small oxides, carbonyls, Cp compounds and three monofluorides), ωB97M-V is off by a mean of 0.22 eV (2.9%), which passes the limit of 5% that was set beforehand, as do its trends."], "members": [{"member": "HfCp2(OMe)2", "ωB97M-V": 7.63, "PBE0-D3(BJ)": 7.38, "r²SCAN-D4": 7.23, "B2GP-PLYP-D3(BJ)": 7.55}, {"member": "HfCp(OMe)3", "ωB97M-V": 8.07, "PBE0-D3(BJ)": 7.94, "r²SCAN-D4": 7.77, "B2GP-PLYP-D3(BJ)": 8.05}, {"member": "Hf(OMe)4", "note": "In r²SCAN-D4 the adiabatic ionisation energy is above the vertical one, by up to 0.23 eV in electronic energy, which a method's own lowest structures and states couldn't give. These are single points on ωB97X-D3(BJ)'s, so at least one of the two values is poor there.", "ωB97M-V": 9.12, "PBE0-D3(BJ)": 8.94, "r²SCAN-D4": 8.75, "B2GP-PLYP-D3(BJ)": 9.17}], "agreement": {"margin": 0.05, "all methods": {"on_each_member's_sign": {"agree": 3, "disagree": 0}, "on_each_pair's_order": {"agree": 3, "disagree": 0}}, "PBE0-D3(BJ) against ωB97M-V": {"on_each_member's_sign": {"agree": 3, "disagree": 0}, "on_each_pair's_order": {"agree": 3, "disagree": 0}, "mean_difference": -0.187, "mean_absolute_difference_as_percent_of_the_mean_size": 2.3, "mean_absolute_difference_in_changes_between_members_as_percent_of_their_mean_size": 8.1}, "r²SCAN-D4 against ωB97M-V": {"on_each_member's_sign": {"agree": 3, "disagree": 0}, "on_each_pair's_order": {"agree": 3, "disagree": 0}, "mean_difference": -0.357, "mean_absolute_difference_as_percent_of_the_mean_size": 4.3, "mean_absolute_difference_in_changes_between_members_as_percent_of_their_mean_size": 6.7}, "B2GP-PLYP-D3(BJ) against ωB97M-V": {"on_each_member's_sign": {"agree": 3, "disagree": 0}, "on_each_pair's_order": {"agree": 3, "disagree": 0}, "mean_difference": -0.0167, "mean_absolute_difference_as_percent_of_the_mean_size": 0.6, "mean_absolute_difference_in_changes_between_members_as_percent_of_their_mean_size": 8.7}}}, {"quantity": "the adiabatic electron affinity, in eV", "methods_and_checks": ["Single points in PySCF, in a triple-zeta basis with diffuse functions (quadruple zeta for CCSD(T)), on ωB97X-D3(BJ) structures, with a shared spin–orbit shift and, unless the value is vertical, zero-point energy. A member may never have been made. Each ion has the lowest form that any start reached. Other isomers weren't searched for, and may lie lower. The check that follows covers only the members that are marked as within it. On 36 measured adiabatic electron affinities of transition metals' compounds (mostly oxides and carbonyls, with only two halides), ωB97M-V is off by a mean of 0.20 eV (9.8%), which passes the limit of 12% that was set beforehand, as do its trends."], "members": [{"member": "HfCp2(OMe)2", "note": "In ωB97M-V the anion lies above the neutral and a free electron, so it's at best metastable. HfCp2(OMe)2⁻ holds its electron so weakly that more diffuse functions might bind it markedly more.", "ωB97M-V": -0.43, "PBE0-D3(BJ)": -0.33, "r²SCAN-D4": -0.27, "B2GP-PLYP-D3(BJ)": -0.46}, {"member": "HfCp(OMe)3", "note": "In ωB97M-V the anion lies above the neutral and a free electron, so it's at best metastable.", "ωB97M-V": -0.82, "PBE0-D3(BJ)": -0.8, "r²SCAN-D4": -0.7, "B2GP-PLYP-D3(BJ)": -0.89}, {"member": "Hf(OMe)4", "note": "In ωB97M-V the anion lies above the neutral and a free electron, so it's at best metastable.", "ωB97M-V": -0.78, "PBE0-D3(BJ)": -0.71, "r²SCAN-D4": -0.61, "B2GP-PLYP-D3(BJ)": -0.82, "CCSD(T)": -0.72}], "agreement": {"margin": 0.05, "all methods": {"on_each_member's_sign": {"agree": 3, "disagree": 0}, "on_each_pair's_order": {"agree": 2, "disagree": 0, "too_close_to_tell": 1}}, "PBE0-D3(BJ) against ωB97M-V": {"on_each_member's_sign": {"agree": 3, "disagree": 0}, "on_each_pair's_order": {"agree": 2, "disagree": 0, "too_close_to_tell": 1}, "mean_difference": 0.0633, "mean_absolute_difference_as_percent_of_the_mean_size": 9.4, "mean_absolute_difference_in_changes_between_members_as_percent_of_their_mean_size": 20.5}, "r²SCAN-D4 against ωB97M-V": {"on_each_member's_sign": {"agree": 3, "disagree": 0}, "on_each_pair's_order": {"agree": 2, "disagree": 0, "too_close_to_tell": 1}, "mean_difference": 0.15, "mean_absolute_difference_as_percent_of_the_mean_size": 22.2, "mean_absolute_difference_in_changes_between_members_as_percent_of_their_mean_size": 12.8}, "B2GP-PLYP-D3(BJ) against ωB97M-V": {"on_each_member's_sign": {"agree": 3, "disagree": 0}, "on_each_pair's_order": {"agree": 2, "disagree": 0, "too_close_to_tell": 1}, "mean_difference": -0.0467, "mean_absolute_difference_as_percent_of_the_mean_size": 6.9, "mean_absolute_difference_in_changes_between_members_as_percent_of_their_mean_size": 10.3}}}, {"quantity": "the peak of the total cross section for ionisation by electrons, in Å²", "methods_and_checks": ["The binary-encounter-Bethe (BEB) model, on PySCF's Hartree–Fock orbitals with its threshold moved to DFT's ionisation energy, or on G₀W₀'s levels from ωB97X-D3(BJ). Both have core potentials beyond Ne. On 1 measured peak cross section of a transition metal's compound, BEB on Hartree–Fock's levels is off by 0.30 Å² (2.0%), but that is too few to judge."], "members": [{"member": "HfCp2(OMe)2", "BEB on Hartree–Fock's levels": 33.5, "BEB on G₀W₀'s levels": 39.0}, {"member": "HfCp(OMe)3", "BEB on Hartree–Fock's levels": 27.0, "BEB on G₀W₀'s levels": 31.3}, {"member": "Hf(OMe)4", "BEB on Hartree–Fock's levels": 21.5, "BEB on G₀W₀'s levels": 24.3}], "agreement": {"BEB on G₀W₀'s levels against BEB on Hartree–Fock's levels": {"on_each_member's_sign": {"agree": 3, "disagree": 0}, "on_each_pair's_order": {"agree": 3, "disagree": 0}, "mean_difference": 4.2, "mean_absolute_difference_as_percent_of_the_mean_size": 15.4, "mean_absolute_difference_in_changes_between_members_as_percent_of_their_mean_size": 22.5}}}, {"quantity": "the mean static electronic polarisability, in Å³", "methods_and_checks": ["ωB97M-V without its VV10 term, in PySCF, with all electrons in x2c-TZVPPall and diffuse functions. The polarisability is the electronic part alone, from the dipole in small static fields. The check that follows covers only the members that are marked as within it. On 16 measured polarisabilities (of hydrides, halides, three metallocenes and OsO4), ωB97M-V is off by a mean of 0.31 Å³ (3.6%), which passes the limit of 6% that was set beforehand, as do its trends."], "members": [{"member": "HfCp2(OMe)2", "ωB97M-V": 25.6}, {"member": "HfCp(OMe)3", "ωB97M-V": 21.2}, {"member": "Hf(OMe)4", "ωB97M-V": 16.7}]}]}